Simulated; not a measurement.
{"formula": "Pb5Bi17O23(PO4)5", "space_group": "Cm", "property": "relaxed structure and formation energy", "method": {"name": "r²SCAN", "program": "dft", "known_error": "On oxides and halides in our tests, it missed measured formation enthalpies by 0.07 eV per atom and volumes by 1% on average. Its competing phases and elements may have used any of our builds. Put on one zero, their energies agreed within 0.13 meV per atom in nine of ten, but about one magnetic run in fifty ended in another state."}, "notes": ["The values with spin–orbit coupling rest on a further run, with no atom moved. All the others leave it out. In our tests on four compounds of Pb, formation energies lay 0.12 eV per atom below measured enthalpies on average without the coupling, and 0.03 below with it.", "The hull is built from a list of measured and predicted phases of these elements, in the same method. Most of those were relaxed by a learned potential and then loosely by DFT, which in a few left the potential's cell as it was.", "Without spin–orbit coupling, which lowers free atoms of Tl, Pb, Bi and Po, the cohesive energy is too high.", "A label such as Pb1 counts that element's sites, in the structure's order.", "The formation energy is relative to fcc Pb, rhombohedral Bi, black P (measured enthalpies usually start from red P or else from white P, which lies higher) and O₂ molecules.", "Our list of phases has no other structure of this formula, so none was compared.", "With spin–orbit coupling a gap in r²SCAN is usually too narrow, so it needn't be nearer the real one than the gap without."], "caution": "Some of these results are doubtful; see the notes after them.", "structure": {"cell": {"a": 15.909, "b": 16.577, "c": 11.402, "beta": 133.15}, "sites": [["Pb", "2a", 0, 0, 0], ["Pb", "2a", 0.0103, 0, 0.6777], ["Pb", "2a", 0.3492, 0, 0.3387], ["Pb", "4b", 0.3495, 0.3315, 0.6906], ["Bi", "2a", 0.0179, 0, 0.3493], ["Bi", "2a", 0.3429, 0, 0.0021], ["Bi", "2a", 0.3667, 0, 0.682], ["Bi", "2a", 0.6887, 0, 0.6781], ["Bi", "2a", 0.705, 0, 0.3804], ["Bi", "4b", 0.0327, 0.3299, 0.6779], ["Bi", "4b", 0.0402, 0.3222, 0.0323], ["Bi", "4b", 0.1798, 0.1449, 0.0158], ["Bi", "4b", 0.1935, 0.1547, 0.3667], ["Bi", "4b", 0.3605, 0.3243, 0.3601], ["Bi", "4b", 0.3657, 0.3303, 0.0312], ["P", "2a", 0.6957, 0, 0.0472], ["P", "4b", 0.0054, 0.3422, 0.3241], ["P", "4b", 0.1927, 0.1534, 0.7077], ["O", "2a", 0.1925, 0, 0.4543], ["O", "2a", 0.2338, 0, 0.0428], ["O", "2a", 0.5934, 0, 0.8627], ["O", "2a", 0.7937, 0, 0.6286], ["O", "2a", 0.811, 0, 0.0895], ["O", "4b", 0.012, 0.0936, 0.2102], ["O", "4b", 0.0175, 0.0934, 0.841], ["O", "4b", 0.0281, 0.2687, 0.2669], ["O", "4b", 0.0629, 0.2788, 0.8821], ["O", "4b", 0.0787, 0.131, 0.5387], ["O", "4b", 0.114, 0.3939, 0.4447], ["O", "4b", 0.1893, 0.2392, 0.7568], ["O", "4b", 0.1912, 0.4242, 0.1233], ["O", "4b", 0.1961, 0.0899, 0.208], ["O", "4b", 0.1963, 0.2594, 0.2253], ["O", "4b", 0.2057, 0.0948, 0.829], ["O", "4b", 0.2965, 0.1412, 0.7255], ["O", "4b", 0.3077, 0.411, 0.8448], ["O", "4b", 0.3339, 0.4113, 0.4705], ["O", "4b", 0.3783, 0.0898, 0.5592], ["O", "4b", 0.4078, 0.2588, 0.5558], ["O", "4b", 0.4108, 0.1061, 0.1718], ["O", "4b", 0.4614, 0.2929, 0.9797], ["O", "4b", 0.4543, 0.1827, 0.3951]], "relaxed_in": "r²SCAN", "before_relaxation": {"source": "a calculated one from the Materials Project", "space_group": "Cm", "cell": {"a": 16.069, "b": 16.909, "c": 11.653, "beta": 133.14}, "sites": [["Pb", "2a", 0, 0, 0], ["Pb", "2a", 0.0129, 0, 0.6866], ["Pb", "2a", 0.3408, 0, 0.3323], ["Pb", "4b", 0.349, 0.3323, 0.6998], ["Bi", "2a", 0.0104, 0, 0.3417], ["Bi", "2a", 0.346, 0, 0.0241], ["Bi", "2a", 0.3521, 0, 0.6693], ["Bi", "2a", 0.6821, 0, 0.679], ["Bi", "2a", 0.7056, 0, 0.3957], ["Bi", "4b", 0.0206, 0.3256, 0.669], ["Bi", "4b", 0.0334, 0.3219, 0.0264], ["Bi", "4b", 0.1767, 0.1481, 0.0173], ["Bi", "4b", 0.1939, 0.1616, 0.362], ["Bi", "4b", 0.3556, 0.3295, 0.3598], ["Bi", "4b", 0.3578, 0.3322, 0.0281], ["P", "2a", 0.6867, 0, 0.0491], ["P", "4b", 0.0099, 0.3446, 0.3352], ["P", "4b", 0.1855, 0.1511, 0.7148], ["O", "2a", 0.1824, 0, 0.443], ["O", "2a", 0.2279, 0, 0.0474], ["O", "2a", 0.5806, 0, 0.8689], ["O", "2a", 0.7947, 0, 0.6417], ["O", "2a", 0.7992, 0, 0.0838], ["O", "4b", 0.0053, 0.098, 0.214], ["O", "4b", 0.0147, 0.0926, 0.847], ["O", "4b", 0.0441, 0.29, 0.2662], ["O", "4b", 0.0458, 0.2745, 0.8652], ["O", "4b", 0.0681, 0.1232, 0.557], ["O", "4b", 0.1089, 0.4023, 0.459], ["O", "4b", 0.1773, 0.2346, 0.7634], ["O", "4b", 0.1859, 0.4247, 0.1282], ["O", "4b", 0.1921, 0.092, 0.2052], ["O", "4b", 0.1917, 0.2578, 0.2049], ["O", "4b", 0.2144, 0.0935, 0.8471], ["O", "4b", 0.2821, 0.1451, 0.716], ["O", "4b", 0.3018, 0.4095, 0.8447], ["O", "4b", 0.3335, 0.4116, 0.4802], ["O", "4b", 0.3689, 0.0912, 0.5547], ["O", "4b", 0.3786, 0.2518, 0.5266], ["O", "4b", 0.4034, 0.1044, 0.1964], ["O", "4b", 0.4553, 0.2921, 0.9809], ["O", "4b", 0.472, 0.2021, 0.4076]]}}, "values": {"formation_energy_eV_per_atom": -1.646, "energy_above_hull_meV_per_atom": 11, "cohesive_energy_eV_per_atom": 4.39, "band_gap_eV": 3.02, "gap_is_direct": false, "least_direct_gap_eV": 3.08, "density_g_per_cm3": 8.22, "volume_Å3_per_atom": 15.67, "magnetic_order": "none", "formation_energy_with_spin_orbit_eV_per_atom": -1.517, "band_gap_with_spin_orbit_eV": 2.71, "least_direct_gap_with_spin_orbit_eV": 2.78, "dimensions_of_bonding": 3, "is_polar": true, "nearest_neighbours_Å": {"P–O": 1.53, "Bi–O": 2.07, "Pb–O": 2.32}, "neighbours": {"Pb1": "8 O at 2.54 to 2.75 Å [PbO₈ cube; 1 more O at 3.11 Å]", "Pb2": "6 O (2 at 2.36, 2 at 2.56 and 2 at 2.79 Å) [2 more O at 3.09 to 3.12 Å]", "Pb3": "5 O (2 at 2.32, 1 at 2.51 and 2 at 2.68 Å) [2 more O at 3.20 Å]", "Pb4": "7 O at 2.32 to 2.93 Å [1 more O at 3.08 Å]", "Bi1 and Bi10": "6 O (3 at 2.10 to 2.20 and 3 at 2.50 to 2.73 Å)", "Bi2": "5 O (1 at 2.08, 2 at 2.27 and 2 at 2.29 Å)", "Bi3": "6 O (3 at 2.14, 1 at 2.66 and 2 at 2.78 Å) [BiO₃ trigonal pyramid]", "Bi4, Bi5 and Bi11": "5 O (3 at 2.07 to 2.16 and 2 at 2.66 to 2.82 Å) [BiO₃ trigonal pyramid; more O from 3.06 Å]", "Bi6": "5 O at 2.07 to 2.55 Å", "Bi7": "6 O (3 at 2.10 to 2.15, 1 at 2.51 and 2 at 2.95 to 3.01 Å) [1 more O at 3.56 Å]", "Bi8": "7 O (2 at 2.08 to 2.22 and 5 at 2.50 to 2.92 Å, the nearest two 90° apart) [2 more O at 3.37 to 3.44 Å]", "Bi9": "7 O (4 at 2.13 to 2.41 and 3 at 2.76 to 3.03 Å) [1 more O at 3.21 Å]", "P1, P2 and P3": "4 O at 1.53 to 1.58 Å", "O1": "4 Bi (2 at 2.14 and 2 at 2.76 Å, the nearest two 142° apart)", "O2": "3 Bi (1 at 2.08 and 2 at 2.50 Å) and 1 Pb at 2.51 Å", "O3 and O5": "1 P at 1.54 to 1.55 Å and 1 Bi at 2.50 to 2.66 Å (P–O–Bi 131 to 134°)", "O4": "2 Bi at 2.10 and 2.13 Å (116° apart) and 2 Pb at 2.87 Å", "O6": "3 Bi (1 at 2.16, 1 at 2.17 and 1 at 2.35 Å) and 1 Pb at 2.75 Å", "O7": "1 Bi at 2.08 Å and 3 Pb (1 at 2.32, 1 at 2.36 and 1 at 2.54 Å)", "O8": "1 P at 1.54 Å and 3 Bi (1 at 2.66, 1 at 2.77 and 1 at 2.95 Å)", "O9": "3 Bi (1 at 2.10, 1 at 2.20 and 1 at 2.61 Å, the nearest two 134° apart)", "O10, O13 and O17": "1 P at 1.53 to 1.56 Å and 2 Bi at 2.51 to 3.01 Å", "O11": "1 P at 1.54 Å, 2 Bi at 2.68 and 2.69 Å and 1 Pb at 2.93 Å", "O12 and O22": "1 P at 1.54 to 1.56 Å and 2 Bi (1 at 2.27 to 2.49 and 1 at 2.82 to 2.85 Å)", "O14": "2 Bi at 2.13 and 2.22 Å and 2 Pb at 2.32 and 2.73 Å", "O15": "4 Bi (3 at 2.15 to 2.39 and 1 at 2.92 Å)", "O16": "1 P at 1.58 Å, 2 Bi at 2.29 and 2.57 Å and 1 Pb at 2.79 Å", "O18 and O19": "2 Bi at 2.11 to 2.14 Å (134 to 149° apart) and 2 Pb at 2.56 to 2.69 Å", "O20": "3 Bi (1 at 2.14, 1 at 2.26 and 1 at 2.41 Å) and 1 Pb at 2.68 Å", "O21": "3 Bi (1 at 2.07, 1 at 2.10 and 1 at 3.03 Å, the nearest two 124° apart) and 1 Pb at 2.57 Å", "O23": "2 Bi at 2.07 and 2.13 Å (126° apart) and 1 Pb at 2.53 Å", "O24": "1 P at 1.55 Å and 2 Bi at 2.55 and 2.66 Å"}, "shortest_distances_of_other_pairs_Å": {"Pb–Bi": 3.54, "Bi–Bi": 3.58, "Pb–Pb": 3.79}, "lowest_mixture_of_other_formulas": [{"formula": "Bi15O21(PO4)", "space_group": "R3", "share_of_atoms": 0.541, "formation_energy_eV_per_atom": -1.421, "structure_is_from": "the Materials Project"}, {"formula": "PbBiO(PO4)", "space_group": "P-1", "share_of_atoms": 0.36, "formation_energy_eV_per_atom": -1.928, "structure_is_from": "the Materials Project"}, {"formula": "Pb4O(PO4)2", "space_group": "P2_1/c", "share_of_atoms": 0.099, "formation_energy_eV_per_atom": -1.965, "structure_is_from": "the Materials Project"}], "energy_above_that_mixture_meV_per_atom": 11}, "measured": ["Measured: volume 15.43 Å³/atom (diffraction)."], "notes_on_the_results": {"notes": ["DFT reaches this structure both by itself and after a learned potential has taken the relaxation's first steps. No distortion of lower symmetry was looked for, except any that an order of spins or orbitals brings, so the crystal may be unstable against one.", "The crystal's relaxation moved far from the starting structure.", "Through its 5 to 8 O, each Pb shares faces with 0 to 2 Bi, edges with 1 to 4 Pb and 2 to 8 Bi, and corners with 0 to 1 Pb, 0 to 4 Bi and 0 to 2 P. Through its 5 to 7 O, each Bi shares faces with 0 to 2 Pb and 0 to 2 Bi, edges with 0 to 3 Pb and 0 to 7 Bi, and corners with 0 to 2 Pb, 0 to 5 Bi and 1 to 4 P. Through its 4 O, P1 shares corners with 6 Bi. Through its 4 O, P2 shares corners with 1 Pb and 9 Bi. Through its 4 O, P3 shares corners with 1 Pb and 8 Bi.", "The relaxed crystal is itself among the listed phases, one from the Materials Project, and the Materials Project or the COD lists a sample in its space group.", "No moments survive from a start with parallel spins.", "The band gap is indirect, from a point near k = (0.53, 0, −0.5) to Γ. At their nearest, the two edges' k-points lie 0.28 Å⁻¹ apart. The least direct gap lies at Γ. Here k is in the reciprocal axes of the conventional cell.", "Its band edges weren't searched for again with spin–orbit coupling, so its gap with that may be too wide.", "Without spin–orbit coupling, a wide gap in r²SCAN of an oxide of Bi is typically within about 10% of the measured edge of absorption."]}, "run_times": {"relaxation_and_ground_state": ["The learned potential PET-MAD, first guess at the structure, which DFT may not use (70 atoms): 26 s on 4 vCPUs (AMD EPYC).", "r²SCAN single point, 4 runs (70 atoms): from 11 s (8 k-points) to 80 s (48 k-points) on 16 vCPUs, summing to 2.4 min.", "r²SCAN relaxation, 2 runs (70 atoms, 9 steps): 55 s (8 k-points) and 1.7 min (2×2×2 k-mesh) on 16 vCPUs (Intel Xeon).", "r²SCAN single point with band energies, 2 runs (70 atoms, 2×2×2 k-mesh): 31 s (bands at 15 k-points) and 1.9 min (bands at 32 k-points) on 16 vCPUs.", "r²SCAN+SOC single point with band energies (70 atoms, 8 k-points, bands at 10 k-points): 1.8 min on 16 vCPUs (AMD EPYC).", "Together these used 2.5 vCPU-hours."]}}